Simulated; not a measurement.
{"formula": "PbBi6O4(PO4)4", "space_group": "P-1", "property": "Seebeck coefficient against doping and temperature", "of": {"carriers": "electrons"}, "method": {"name": "Boltzmann equation at a constant relaxation time, on HSE06's bands with spin–orbit coupling, as our own script fitted them to its levels and r²SCAN's", "program": "The DFT code and BoltzTraP2 26.3.1", "known_error": "In our only tests with gaps over 1 eV in r²SCAN, on three oxides and TiCoSb, whose gaps reach 2.2 eV, it fell short of all 14 measured coefficients, typically by a third. Our checks add no k-points between the lines that a note describes, so a value can occasionally be off by several times what they show, above all where many bands cross near an edge, as in a supercell."}, "notes": ["Each mass is that of one parabolic band with as many electrons and the same conductivity or Seebeck coefficient.", "The values without an axis are for grains of all orientations side by side. In so low a symmetry the axes are the conductivity's principal ones, which are found anew at each doping and temperature.", "While one sign of carrier conducts, the coefficient depends on how the relaxation time changes with energy, and not on its length. The second set of values has scattering in proportion to the density of states, which in doped crystals missed measurements by more, nearly always falling short, and sometimes had the wrong sign.", "The highest power factor is sought among the dopings of 10¹⁷ to 10²¹ per cm³ that give the coefficient the carriers' own sign, and leave the Fermi level within 0.5 eV of the gap.", "Doping only moves the Fermi level in the static crystal's bands, which is crude at 10²¹ per cm³. Phonon drag and polarons are left out, and whether the crystal can be so doped or so heated isn't calculated.", "The remaining notes are on the crystal's structure and ground state.", "With spin–orbit coupling a gap in r²SCAN is usually too narrow, so it needn't be nearer the real one than the gap without."], "structure": {"cell": {"a": 6.999, "b": 7.636, "c": 9.217, "alpha": 107.31, "beta": 93.13, "gamma": 112}, "sites": [["Pb", "1a", 0, 0, 0], ["Bi", "2i", 0.1952, 0.6944, 0.6726], ["Bi", "2i", 0.3307, 0.124, 0.5088], ["Bi", "2i", 0.4378, 0.7904, 0.085], ["P", "2i", 0.0473, 0.2691, 0.7566], ["P", "2i", 0.3478, 0.4016, 0.259], ["O", "2i", 0.0458, 0.7874, 0.4157], ["O", "2i", 0.1258, 0.827, 0.1593], ["O", "2i", 0.1319, 0.2673, 0.2812], ["O", "2i", 0.1484, 0.5002, 0.8328], ["O", "2i", 0.2113, 0.178, 0.7589], ["O", "2i", 0.3266, 0.9043, 0.9], ["O", "2i", 0.3564, 0.332, 0.0857], ["O", "2i", 0.3778, 0.6232, 0.3164], ["O", "2i", 0.4437, 0.9697, 0.6339], ["O", "2i", 0.4805, 0.6219, 0.6455]], "relaxed_in": "r²SCAN", "starting_structure": "a measured one from the Crystallography Open Database"}, "values": {"net_doping_per_cm3": [1e+18, 1e+19, 1e+20, 1e+21], "seebeck_coefficient_microvolt_per_K": {"300 K": [-593, -396, -205, -56], "600 K": [-674, -475, -279, -94], "900 K": [-710, -512, -314, -119]}, "seebeck_coefficient_with_scattering_by_density_of_states_microvolt_per_K": {"300 K": [-539, -342, -152, -11], "600 K": [-621, -423, -227, -55], "900 K": [-670, -472, -275, -90]}, "seebeck_coefficient_by_axis_microvolt_per_K": {"best conducting": {"300 K": [-595, -397, -207, -55], "600 K": [-674, -475, -279, -92], "900 K": [-708, -510, -312, -114]}, "second": {"300 K": [-589, -391, -202, -51], "600 K": [-670, -472, -275, -93], "900 K": [-712, -514, -316, -126]}, "third": {"300 K": [-594, -396, -205, -73], "600 K": [-685, -487, -291, -110], "900 K": [-725, -526, -329, -133]}}, "conductivity_over_relaxation_time_1e18_per_ohm_m_s": {"300 K": [0.016, 0.16, 1.5, 11], "600 K": [0.012, 0.12, 1.1, 8.4], "900 K": [0.0088, 0.088, 0.86, 6.7]}, "conductivity_over_relaxation_time_by_axis_1e18_per_ohm_m_s": {"best conducting": {"300 K": [0.032, 0.32, 3.1, 22], "600 K": [0.024, 0.24, 2.3, 17], "900 K": [0.018, 0.17, 1.7, 13]}, "second": {"300 K": [0.013, 0.13, 1.2, 7.9], "600 K": [0.009, 0.089, 0.86, 6.2], "900 K": [0.0066, 0.066, 0.64, 5.0]}, "third": {"300 K": [0.0038, 0.038, 0.36, 2.6], "600 K": [0.0029, 0.029, 0.28, 2.2], "900 K": [0.0023, 0.023, 0.23, 1.9]}}, "fermi_level_above_the_conduction_band_bottom_eV": {"300 K": [-0.12, -0.06, 0.01, 0.13], "600 K": [-0.29, -0.17, -0.05, 0.11], "900 K": [-0.49, -0.32, -0.13, 0.08]}, "conductivity_mass_in_electron_masses": {"300 K": [1.8, 1.8, 1.8, 2.6], "600 K": [2.4, 2.4, 2.5, 3.4], "900 K": [3.2, 3.2, 3.3, 4.2]}, "seebeck_mass_in_electron_masses": {"300 K": [2.2, 2.2, 2.2, 1.9], "600 K": [2.0, 2.0, 2.0, 1.7], "900 K": [1.8, 1.8, 1.8, 1.5]}, "highest_power_factor_over_relaxation_time_1e10_W_per_m_K2_s": {"300 K": 7.0, "600 K": 11, "900 K": 12}, "doping_at_that_power_factor_per_cm3": {"300 K": 2e+20, "600 K": 3e+20, "900 K": 4e+20}, "seebeck_coefficient_at_that_power_factor_microvolt_per_K": {"300 K": -154, "600 K": -181, "900 K": -190}, "gap_of_these_bands_eV": 4.15}, "ground_state": {"method": "r²SCAN", "program": "dft", "energy_above_hull_meV_per_atom": 0, "magnetic_order": "none"}, "notes_on_the_results": {"notes": ["The bands are r²SCAN's, corrected by a fit to HSE06's own levels at 37 k-points. Near the edges the fit misses a point that is left out of it by about 4 meV, on average.", "The bands have a gap of 4.15 eV, against a gap of 3.40 eV in r²SCAN with spin–orbit coupling.", "Within 0.3 eV of their bottom, the conduction bands have minima at the zone-boundary point k = (0.5, −0.5, 0) (one valley) and at a point near k = (0.55, −0.22, 0.04) (2 valleys, 0.25 eV higher). Here k is in the reciprocal axes of the conventional cell. Valleys with a barrier of under 15 meV between them count as one. Where two bands cross, the interpolation can make the crossing look like a valley.", "The sums count the calculated bands' states within 1.2 eV of the band edges, with BoltzTraP2's limit on the Fermi function's argument (fd._FD_XMAX) set to 60. For the second set, our script finds the mean squared velocity at each energy in bins of 0.005 meV, on up to eight randomly shifted k-meshes.", "BoltzTraP2 interpolated the bands from 1,259 k-points that symmetry leaves distinct, and misses further points near the edges by about 1 meV. The crystal's lattice planes lie up to 8.6 Å apart, so each k-point near a band edge was put on a line of 16 across the zone, at right angles to those planes. As a check, the sums were repeated with lines of half as many, and with a Fourier series that is smoother from one line to the next, each time with other random shifts. That changes the given tables of Seebeck coefficients and conductivities by 1% or less, with a coefficient's size taken as at least 86 μV/K and at most 500.", "The remaining notes are on the crystal's structure and ground state.", "Without spin–orbit coupling, a wide gap in r²SCAN of an oxide of Bi is typically within about 10% of the measured edge of absorption."]}, "run_times": {"this_property": ["r²SCAN+SOC single point with band energies, 7 runs (31 atoms, 24 k-points): from 30 s (bands at 7 k-points) to 4.1 min (bands at 49 k-points) on 16 vCPUs (Intel Xeon), summing to 11 min.", "Gaussian-process model of a hybrid's correction to the bands, 3 runs: 1 to 2 s each on 4 vCPUs (AMD EPYC), summing to 5 s.", "HSE06+SOC single point with band energies, 5 runs (31 atoms, 12 k-points, bands at 6 k-points, light settings): 2.0 to 4.8 min each on 32 vCPUs (Intel Xeon), summing to 15 min.", "r²SCAN+SOC single point with band energies, 17 runs (31 atoms, 24 k-points, bands at 62 k-points): 67 s to 3.5 min each on 16 vCPUs (Intel Xeon), summing to 33 min.", "BoltzTraP2, band interpolation and Boltzmann transport, 3 runs (31 atoms, 17 bands): from 20 s (631 irreducible k-points) to 36 s (1,259 irreducible k-points) on 4 vCPUs (AMD EPYC), summing to 83 s.", "BoltzTraP2, band interpolation and search for valleys (31 atoms, 17 bands, 211 irreducible k-points): 2 s on 4 vCPUs (AMD EPYC).", "Together these used 20 vCPU-hours."]}}